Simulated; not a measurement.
{"formula": "SrTiSi3O9", "space_group": "P-6c2", "property": "dielectric response", "method": {"name": "r²SCAN perturbation theory, at 0 K", "program": "dft", "known_error": "In our tests against measurements, in r²SCAN, electronic permittivities under 5, in transition metals' compounds, were typically 10% off (4 crystals), and static ones under 20 were 4% off (85, mostly measured at room temperature)."}, "notes": ["The indices and the reflectance, at normal incidence, hold well below the gap and above the vibrations, and the polarisability is by Clausius and Mossotti's relation. A single permittivity is a mean over directions, and the single index and the reflectance follow from the mean electronic permittivity. The principal indices are listed lowest first, and the birefringence is their spread.", "Tensors have x along a and y in the plane of a and b, and a Born tensor is that of the atom at its site's listed position, with a row for each direction of the field. An element's sites are numbered in the structure's order.", "The listed frequencies are harmonic, at Γ and transverse, with each degenerate set given once. Stability away from Γ wasn't calculated.", "The static permittivity is for a cell that keeps its shape, so it leaves out any part from a piezoelectric strain.", "The remaining notes are on the crystal's structure and ground state.", "In a wide-gap oxide of Ti, V, Nb, Ta, Mo or W, the gap in r²SCAN is typically 0 to 15% below the measured edge of absorption, by our tests."], "values": {"static_permittivity": 10.6, "electronic_permittivity": 3.09, "ionic_permittivity": 7.46, "refractive_index": 1.76, "principal_refractive_indices": [1.736, 1.736, 1.801], "birefringence": 0.065, "reflectance_below_the_gap": 0.076, "electronic_polarisability_Å3_per_formula_unit": 17.7, "static_permittivity_tensor": [[10.2, 0, 0], [0, 10.2, 0], [0, 0, 11.2]], "electronic_permittivity_tensor": [[3.01, 0, 0], [0, 3.01, 0], [0, 0, 3.24]], "born_charges_e": [{"site": "Sr", "mean": 2.59, "tensor": [[2.85, 0, 0], [0, 2.85, 0], [0, 0, 2.08]]}, {"site": "Ti", "mean": 5.07, "tensor": [[4.69, 0, 0], [0, 4.69, 0], [0, 0, 5.85]]}, {"site": "Si", "mean": 3.55, "tensor": [[2.81, -0.22, 0], [0.5, 4.02, 0], [0, 0, 3.82]]}, {"site": "O1", "mean": -1.88, "tensor": [[-1.47, 0.67, 0], [0.36, -2.89, 0], [0, 0, -1.27]]}, {"site": "O2", "mean": -2.11, "tensor": [[-1.64, -0.41, 0.75], [-0.52, -2.1, 0.6], [0.88, 0.75, -2.6]]}], "infrared_active_frequencies_cm-1": [84, 117, 156, 183, 270, 300, 304, 351, 369, 374, 391, 439, 473, 565, 760, 765, 911, 918, 932, 1044, 1048], "permittivity_that_each_adds": [0.58, 2.27, 0.19, 0.03, 0.08, 0.01, 1.6, 0.27, 0.68, 0.01, 0.01, 0.44, 0.2, 0.02, 0.13, 0.15, 0.19, 0.42, 0.03, 0.06, 0.09], "other_optical_frequencies_cm-1": [85, 86, 138, 150, 194, 200, 202, 213, 230, 267, 280, 312, 336, 353, 374, 397, 434, 496, 504, 534, 538, 577, 580, 593, 643, 660, 937, 957, 986, 999, 1018, 1049, 1130], "highest_polar_longitudinal_frequency_cm-1": 1120}, "structure": {"cell": {"a": 6.515, "c": 9.82}, "sites": [["Sr", "2a", 0, 0, 0], ["Ti", "2c", "1/3", "2/3", 0], ["Si", "6k", 0.4383, 0.0429, 0.25], ["O", "6k", 0.4104, 0.2791, 0.25], ["O", "12l", 0.0978, 0.4086, 0.1124]], "relaxed_in": "r²SCAN", "starting_structure": "a guess, made by putting other elements into a known structure and scaling its cell"}, "ground_state": {"method": "r²SCAN", "program": "dft", "energy_above_hull_meV_per_atom": 8, "magnetic_order": "none"}, "notes_on_the_results": {"notes": ["Of the 7.46 that the ions add to the mean permittivity, 2.27 comes from the vibration at 117 cm⁻¹ (kinetic energy 74% Sr and 16% O), 1.60 from that at 304 cm⁻¹ (52% O and 47% Ti) and 0.68 from that at 369 cm⁻¹ (85% O and 14% Si). The lowest vibration that adds 0.1 or more is at 84 cm⁻¹ (74% Sr and 13% O), and adds 0.58. The polar vibrations' mean frequency, weighted by what each adds and taken over inverse squares, is 161 cm⁻¹.", "The lowest optical vibration's kinetic energy is 74% Sr and 13% O, and the highest one's 62% O and 38% Si."]}, "run_times": {"this_property": ["r²SCAN DFPT Γ-point phonons, permittivity and Born charges with their ground state (28 atoms, 48 k-points, further k-points of its own for the field's response): 87 s on 16 vCPUs (Intel Xeon)."]}}